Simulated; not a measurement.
{"formula": "CrVMo2O6", "space_group": "R3", "property": "shifts of the vibrations at Γ with pressure", "method": {"name": "harmonic modes at Γ, from force constants by displacements in r²SCAN+U, in cells with 2% less and more volume, with the shape and atoms relaxed, in the same magnetic order", "program": "Our DFT code, with our own scripts for the modes and their slopes", "known_error": "We haven't tested a magnet's slopes against measurement, but in 14 insulators without moments, half of 62 measured slopes, all under 10 cm⁻¹ per GPa, were met within 0.4."}, "notes": ["A Grüneisen parameter is −d ln ν/d ln V, and a slope is that times the frequency over the bulk modulus, both at zero pressure and 0 K.", "Polar modes are taken at their transverse frequencies.", "In our tests, two codes' Grüneisen parameters differed by up to 0.15 for lines above 170 cm⁻¹, and mostly by up to 0.4 for those from 90 to 150, and none under 90 was compared.", "The remaining notes are on the crystal's structure and ground state.", "In r²SCAN+U, our DFT code puts Mo₂O₃, of which our lists have no measured sample, 0.2 eV per Mo below a mixture of Mo and MoO₂, with the metal at its fitted energy. VASP, whose U acts on other orbitals, puts it 0.1 eV above. So the energy of a reaction in which trivalent Mo changes its valence is unsure by a few tenths of an eV per Mo, which can bear on the energy above the hull.", "The gap in r²SCAN+U may be too narrow, but a U on Mo or W can also open a gap in a crystal that is really a metal.", "r²SCAN+U can choose the wrong magnetic order, or give one to a crystal that really has none."], "caution": "The crystal's structure or ground state is in some doubt; see the notes after the results.", "structure": {"cell": {"a": 5.167, "c": 14.234}, "sites": [["Cr", "3a", 0, 0, 0], ["V", "3a", 0, 0, 0.4971], ["Mo", "3a", 0, 0, 0.1941], ["Mo", "3a", 0, 0, 0.6923], ["O", "9b", 0.0112, 0.3705, 0.2615], ["O", "9b", 0.0219, 0.7051, 0.0935]], "relaxed_in": "r²SCAN+U (U = 1 eV on Cr, 1 eV on V and 2.7 eV on Mo)", "starting_structure": "a calculated one from the Alexandria database"}, "values": {"highest_mode_slope_cm-1_per_GPa": 4.1, "highest_mode_gruneisen_parameter": 1.32, "least_gruneisen_parameter_of_modes_from_50_cm-1": 0.2, "modes": [{"frequency_cm-1": 204, "symmetry": "A", "allowed_in": "Raman and infrared", "gruneisen_parameter": 1.15, "slope_cm-1_per_GPa": 1.1, "kinetic_energy_and_motion": "Mo 67%, V 22%"}, {"frequency_cm-1": 218, "symmetry": "E", "allowed_in": "Raman and infrared", "gruneisen_parameter": 0.2, "slope_cm-1_per_GPa": 0.2, "kinetic_energy_and_motion": "Mo 72%"}, {"frequency_cm-1": 231, "symmetry": "A", "allowed_in": "Raman and infrared", "gruneisen_parameter": 0.31, "slope_cm-1_per_GPa": 0.3, "kinetic_energy_and_motion": "Mo 40%, Cr 25%, V 23%"}, {"frequency_cm-1": 249, "symmetry": "E", "allowed_in": "Raman and infrared", "gruneisen_parameter": 0.69, "slope_cm-1_per_GPa": 0.8, "kinetic_energy_and_motion": "Mo 47%, V 24%, Cr 19%"}, {"frequency_cm-1": 305, "symmetry": "E", "allowed_in": "Raman and infrared", "gruneisen_parameter": 1.02, "slope_cm-1_per_GPa": 1.5, "kinetic_energy_and_motion": "O 47%, V 29%, Cr 21%"}, {"frequency_cm-1": 335, "symmetry": "E", "allowed_in": "Raman and infrared", "gruneisen_parameter": 1.08, "slope_cm-1_per_GPa": 1.7, "kinetic_energy_and_motion": "O 49%, Cr 30%"}, {"frequency_cm-1": 336, "symmetry": "A", "allowed_in": "Raman and infrared", "gruneisen_parameter": 1.33, "slope_cm-1_per_GPa": 2.1, "kinetic_energy_and_motion": "O 42%, V 36%; stretches V–O"}, {"frequency_cm-1": 356, "symmetry": "A", "allowed_in": "Raman and infrared", "gruneisen_parameter": 1.01, "slope_cm-1_per_GPa": 1.7, "kinetic_energy_and_motion": "O 52%, Cr 40%"}, {"frequency_cm-1": 377, "symmetry": "E", "allowed_in": "Raman and infrared", "gruneisen_parameter": 0.91, "slope_cm-1_per_GPa": 1.6, "kinetic_energy_and_motion": "O 92%"}, {"frequency_cm-1": 403, "symmetry": "A", "allowed_in": "Raman and infrared", "gruneisen_parameter": 0.78, "slope_cm-1_per_GPa": 1.5, "kinetic_energy_and_motion": "O 86%"}, {"frequency_cm-1": 458, "symmetry": "E", "allowed_in": "Raman and infrared", "gruneisen_parameter": 2.01, "slope_cm-1_per_GPa": 4.4, "kinetic_energy_and_motion": "O 90%; stretches V–O and Cr–O"}, {"frequency_cm-1": 495, "symmetry": "A", "allowed_in": "Raman and infrared", "gruneisen_parameter": 2.15, "slope_cm-1_per_GPa": 5.1, "kinetic_energy_and_motion": "O 86%"}, {"frequency_cm-1": 501, "symmetry": "A", "allowed_in": "Raman and infrared", "gruneisen_parameter": 1.61, "slope_cm-1_per_GPa": 3.9, "kinetic_energy_and_motion": "O 95%; stretches Cr–O and V–O"}, {"frequency_cm-1": 507, "symmetry": "E", "allowed_in": "Raman and infrared", "gruneisen_parameter": 1.78, "slope_cm-1_per_GPa": 4.3, "kinetic_energy_and_motion": "O 90%; stretches Cr–O and V–O"}, {"frequency_cm-1": 546, "symmetry": "E", "allowed_in": "Raman and infrared", "gruneisen_parameter": 1.91, "slope_cm-1_per_GPa": 5.0, "kinetic_energy_and_motion": "O 90%"}, {"frequency_cm-1": 586, "symmetry": "E", "allowed_in": "Raman and infrared", "gruneisen_parameter": 1.72, "slope_cm-1_per_GPa": 4.8, "kinetic_energy_and_motion": "O 97%"}, {"frequency_cm-1": 589, "symmetry": "A", "allowed_in": "Raman and infrared", "gruneisen_parameter": 1.22, "slope_cm-1_per_GPa": 3.4, "kinetic_energy_and_motion": "O 99%"}, {"frequency_cm-1": 645, "symmetry": "A", "allowed_in": "Raman and infrared", "gruneisen_parameter": 1.32, "slope_cm-1_per_GPa": 4.1, "kinetic_energy_and_motion": "O 100%"}], "bulk_modulus_GPa": 209, "percent_change_of_axes_for_1_percent_of_volume": {"a": 0.34, "c": 0.33}}, "ground_state": {"method": "r²SCAN+U", "program": "our DFT code", "energy_above_hull_meV_per_atom": 29, "magnetic_order": "antiferromagnetic", "kind_of_order_is_decided_in_this_method": false}, "notes_on_the_results": {"notes": ["A separate calculation of its harmonic spectrum, by frozen waves, found no imaginary mode at its own wavevectors.", "The remaining notes are on the crystal's structure and ground state.", "The magnetic order is undecided, since the lowest states are too close to rank with confidence."]}, "run_times": {"this_property": ["Our DFT code, r²SCAN+U relaxation in a fixed cell, 5 runs (20 atoms, 196 k-points, spin-polarised): from 27 s (2 steps) to 51 s (5 steps) on 16 vCPUs (AMD EPYC), summing to 3.2 min.", "Our DFT code, r²SCAN+U finite-difference Γ-point phonons with their ground state, 3 runs (20 atoms, 81 k-points, spin-polarised): 6.8 to 21 min each on 16 vCPUs (Intel Xeon), summing to 38 min.", "Together these used 11 vCPU-hours."]}}